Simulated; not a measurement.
{"formula": "Hg2Cd2ZnTe5", "space_group": "I-4m2", "property": "vacancy", "of": {"defect": "Cd vacancy", "charge": 0}, "method": {"name": "r²SCAN+rVV10 supercell, relaxed in a fixed cell", "program": "dft", "known_error": "In 25 pure metals the vacancy's energy was 0.3 eV from the measured one on average and up to 1.1 eV off, and five vacancies other than O's in compounds with a gap were 0.2 to 1.1 eV too low; no alloy or metallic compound was checked, and of magnetic compounds only two oxides, whose O vacancies were 0.3 and 0.9 eV too high."}, "notes": ["It is in a supercell of 60 atoms that repeats every 10.1 Å.", "In the compound the chemical potential of Cd is at most its element's, and wherever it is lower, the vacancy costs less by as much.", "This functional tends to spread holes that may really be localised, with a distortion and a deep level, and no starting structure was made to localise a single one.", "Only the neutral defect was calculated, though in a crystal with a gap a charged one may cost less.", "The values leave out spin–orbit coupling.", "The remaining notes are on the crystal's structure and ground state.", "The ground state's two gaps alone don't show whether spin–orbit coupling has inverted the bands.", "With spin–orbit coupling a gap in r²SCAN+rVV10 is usually too narrow, unless the bands are inverted, so it needn't be nearer the real one than the gap without."], "caution": "Some of these results are doubtful; see the notes after them.", "structure": {"cell": {"a": 4.536, "c": 32.356}, "sites": [["Hg", "4e", 0, 0, 0.1985], ["Cd", "4e", 0, 0, 0.4046], ["Zn", "2a", 0, 0, 0], ["Te", "2c", 0, 0.5, 0.25], ["Te", "4f", 0, 0.5, 0.0438], ["Te", "4f", 0, 0.5, 0.6467]], "relaxed_in": "r²SCAN+rVV10", "starting_structure": "a calculated one, made by putting other elements into a structure from the Materials Project or the Crystallography Open Database and relaxing it with the learned potential PET-OMat"}, "values": {"formation_energy_with_its_atom_put_in_its_element_eV": 2.12, "the_same_with_no_atom_moved_eV": 2.8, "element_as": "hcp Cd (space group P6_3/mmc)", "change_of_net_moment_muB": 0.0}, "ground_state": {"method": "r²SCAN+rVV10", "program": "dft", "energy_above_hull_meV_per_atom": 11, "magnetic_order": "none"}, "notes_on_the_results": {"notes": ["Relaxing moves the nearest atoms: 4 Te by 0.27 to 0.39 Å inwards.", "The crystal's gap in r²SCAN+rVV10 is 0.46 eV, and the vacancy leaves 2.0 holes in the valence band or near it. Electrons or holes crowd the band of so small a cell, and an estimate of that, 0.25 eV, has been taken off the energy. Even so, the vacancy's energy can lie 0.5 eV from a lone one's.", "A learned potential (PET-OMat) gave DFT its first guess, and found no other low minimum by pushing the atoms around this vacancy. From the undistorted crystal, DFT reached the same energy. Three further starting structures for DFT had a new bond between two of the vacancy's anions. Those gave no clearly lower form. Also relaxed: the same site from a starting structure with bonded anions, 0.35 eV higher (its largest move is Te's 0.92 Å and its shortest new contact is Te–Te at 2.82 Å); the same site from a starting structure with bonded anions, 0.59 eV higher (its largest move is Te's 0.87 Å and its shortest new contact is Te–Te at 2.83 Å); the same site from a starting structure with bonded anions, 0.89 eV higher (its largest move is Te's 0.86 Å and its shortest new contact is Te–Te at 2.87 Å). A hybrid might put the form with bonded anions lowest, since a functional without exact exchange favours holes that are spread out. HSE with 34.5% exact exchange and spin–orbit coupling puts the Te–Te pair of CdTe's Cd vacancy 0.52 eV under the tetrahedral form (Kavanagh et al., arXiv:2103.00984).", "The remaining notes are on the crystal's structure and ground state.", "In r²SCAN+rVV10, a gap as narrow as this crystal's is often half the real one, or less."]}, "run_times": {"this_property": ["The learned potential PET-OMat, relaxations of a supercell with a vacancy (59 atoms, 1 defect position): 41 s on 16 vCPUs (AMD EPYC).", "r²SCAN+rVV10 relaxation in a fixed cell (59 atoms, 6 k-points, 5 steps): 6 s on one H100 GPU.", "r²SCAN+rVV10 relaxation in a fixed cell, 5 runs (6 k-points): from 67 s (60 atoms, 5 steps) to 99 s (59 atoms, 9 steps) on 16 vCPUs, summing to 7.1 min.", "r²SCAN+rVV10 single point, 5 runs: from 31 s (10 atoms, 36 k-points) to 9.9 min (59 atoms, 6 k-points, spin-polarised) on 4 vCPUs, summing to 18 min.", "r²SCAN+rVV10 single point, 3 runs (59 atoms, 6 k-points, spin-polarised): 64 to 98 s each on 16 vCPUs, summing to 3.9 min.", "r²SCAN+rVV10 single point, 6 runs: from 3 s (10 atoms, 144 k-points) to 6 s (59 atoms, 24 k-points) on one H100 GPU, summing to 31 s.", "Together these used 4.3 vCPU-hours and 36 s of an H100.", "Its runs, timed or not, include those on the perfect crystal, but not any shared ones behind its element's energy."]}}